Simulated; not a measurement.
{"material": "amorphous Ba₃₁Ti₁₀Te₅₉ oxide", "family": "optical oxide films and glasses", "design": {"base": "Te", "second": "Ti", "second_percent": 10, "third": "Ba", "third_percent": 31, "fourth": null, "fourth_percent": 0}, "nominal_atomic_percent": {"Ba": 11.52, "O": 62.83, "Te": 21.93, "Ti": 3.72}, "method": "One cell of this glass, which learned potentials quenched from the melt and DFT then relaxed. One cell's values scatter about the glass's. Springs kept the hot anions from pairing. So fast a quench leaves more disorder than a real glass has, and the composition may really crystallise or unmix. VASP then calculated the cells in r²SCAN+rVV10 at one k-point, without spin. A cell counts as relaxed if no force is over 0.15 eV/Å. A learned potential proposes how the ions follow a strain or a field, and directions in which it slides are pinned. That can leave one cell's modulus a fifth too high. The moduli are Voigt's averages, an upper bound. Neighbours are counted within 1.32 times the cation's usual distance to its three nearest anions, and their means are over the cations. The mean bond length averages each kind of bond's median. The formation energy is from the elements' crystals and molecules, whose runs had their own cutoff and k-meshes, with no correction. The electrons' responses are plain r²SCAN's. The spectrum is of independent electrons on a finer mesh, with the empty bands raised by HSE06's shift. Tauc's line is fitted where α is 30,000 to 200,000 per cm, and no gap is given where it ends well below the cells' lowest transitions. The index is at 633 nm, from ε∞ in a finite field, with that spectrum's dispersion.", "check_against_measurements": {"summary": "Against measurements on dense films and bulk glasses of oxides and oxynitrides, this method's mean error, and its root-mean-square error in a change, were: density 1% low and 5% (45 cases); Young's modulus 18% low and 21% (29 cases); index 1% high and 3% (34 cases); dielectric constant κ 3% low and 37% (76 cases); Tauc gap 13% low and 23% (31 cases, and 1 with no value). Over amorphous materials of all sorts, they were 1% high and 2% for 50 bond lengths, and 1% high and 13% for 53 coordination numbers. No formation energy or thermal conductivity was compared.", "properties": {"density": {"bar": "met", "least_change_taken_as_resolved": "12%"}, "Young's modulus": {"bar": "missed, with an error in a change of 21% (23% among films), against a bar of 11% and 64% for predicting no change", "least_change_taken_as_resolved": "26%"}, "refractive index": {"bar": "missed, with an error in a change of 4.1% among films, against a bar of 3.5% and 19% for predicting no change", "least_change_taken_as_resolved": "7%"}, "dielectric constant κ": {"bar": "missed, with an error in a change of 37% (45% among films), against a bar of 15% and 90% for predicting no change", "least_change_taken_as_resolved": "57%"}, "Tauc gap": {"bar": "missed, with an error in a change of 23%, against a bar of 9% and 39% for predicting no change", "least_change_taken_as_resolved": "26%"}, "mean bond length": {"bar": "missed, with an error in a change of 2.7% among films, against a bar of 2% and 22% for predicting no change", "least_change_taken_as_resolved": "4%"}, "mean coordination number": {"bar": "missed, with an error in a change of 13% (15% among films), against a bar of 10% and 69% for predicting no change", "least_change_taken_as_resolved": "17%"}}}, "atoms_in_the_cell": {"Ba": 12, "O": 62, "Te": 22, "Ti": 3}, "density_g_per_cm3": 5.244, "youngs_modulus_gpa": 37.952, "mean_coordination": 5.081, "mean_bond_length_angstrom": 2.362, "formation_energy_ev_per_atom": -1.931, "static_dielectric_constant": 17.499, "refractive_index": 1.996, "tauc_gap_ev": 3.788, "bulk_modulus_gpa": 33.405, "shear_modulus_gpa": 14.478, "electronic_dielectric_constant": 3.798, "hse06_gap_between_levels_at_gamma_ev": 3.894, "failures": [], "structure_from_the_learned_potential": {"cubic_cell_side_angstrom": 12.049, "positions_angstrom": {"Ba": [[4.854, 0.997, 7.269], [8.738, 10.636, 1.999], [4.046, 11.182, 11.022], [11.914, 11.91, 8.218], [2.394, 6.964, 5.073], [6.954, 8.339, 5.298], [9.309, 8.406, 10.14], [4.024, 6.327, 9.945], [1.687, 5.275, 1.178], [1.936, 1.592, 3.215], [10.433, 2.813, 1.325], [8.379, 0.713, 10.651]], "O": [[6.322, 5.868, 5.49], [10.548, 9.215, 7.869], [7.709, 9.513, 11.869], [10.173, 4.408, 8.851], [5.22, 8.625, 10.757], [7.959, 3.683, 7.778], [11.966, 8.725, 0.197], [6.285, 11.227, 3.421], [2.919, 1.536, 10.852], [2.504, 4.065, 10.807], [6.8, 3.354, 1.475], [3.476, 2.841, 5.223], [0.767, 4.081, 3.411], [4.27, 6.261, 0.782], [2.055, 9.499, 3.949], [2.246, 1.154, 7.431], [8.256, 7.254, 3.148], [1.665, 10.247, 10.732], [1.038, 2.442, 0.751], [3.559, 11.673, 4.783], [4.116, 2.803, 2.421], [3.613, 5.341, 3.394], [0.656, 2.82, 8.883], [5.865, 1.703, 4.411], [9.298, 9.542, 4.324], [11.812, 8.533, 5.47], [0.758, 11.872, 4.829], [6.694, 11.756, 8.854], [10.425, 0.517, 6.164], [3.8, 9.094, 6.047], [9.18, 6.783, 8.05], [11.162, 6.589, 10.444], [10.351, 0.275, 0.646], [1.047, 7.35, 2.544], [11.858, 3.986, 11.164], [9.628, 7.222, 5.634], [6.72, 11.052, 6.047], [6.504, 5.779, 8.379], [4.018, 5.965, 7.197], [10.736, 10.751, 10.488], [8.659, 0.534, 3.953], [8.239, 5.565, 1.014], [11.22, 1.739, 3.628], [4.681, 3.032, 9.189], [7.87, 0.836, 1.141], [3.698, 11.863, 1.941], [10.106, 5.02, 2.95], [3.809, 10.836, 8.309], [9.589, 1.377, 8.516], [0.175, 0.934, 10.664], [5.363, 10.045, 1.11], [0.329, 5.549, 5.793], [5.707, 1.386, 11.595], [7.384, 9.149, 7.928], [7.662, 1.355, 6.423], [8.616, 3.207, 11.388], [2.59, 8.249, 8.582], [0.541, 2.724, 5.99], [4.913, 7.84, 3.229], [8.163, 5.762, 10.466], [11.457, 9.68, 2.666], [2.109, 7.366, 11.35]], "Te": [[11.816, 11.51, 11.832], [0.922, 8.512, 10.5], [6.185, 8.524, 0.29], [11.654, 4.102, 4.861], [10.877, 7.55, 7.096], [5.066, 6.152, 2.475], [7.854, 10.914, 7.639], [1.018, 9.075, 1.88], [4.162, 2.974, 10.967], [1.843, 2.964, 7.404], [4.819, 3.369, 4.055], [4.499, 10.576, 3.007], [9.182, 2.362, 7.004], [6.172, 1.524, 1.433], [5.576, 4.954, 6.936], [11.788, 5.054, 9.574], [10.504, 8.142, 4.046], [7.332, 4.467, 11.744], [8.291, 5.403, 2.986], [10.793, 0.08, 4.388], [2.13, 10.609, 5.465], [4.175, 9.049, 7.918]], "Ti": [[8.433, 5.301, 8.696], [1.156, 2.531, 11.065], [7.112, 0.414, 4.758]]}}, "structure_relaxed_by_dft": {"cubic_cell_side_angstrom": 12.098, "positions_angstrom": {"Ba": [[4.831, 0.939, 7.224], [8.742, 10.735, 2.002], [4.124, 11.243, 11.043], [11.906, 11.987, 8.233], [2.355, 6.953, 5.068], [7.0, 8.373, 5.318], [9.418, 8.416, 10.239], [4.058, 6.383, 10.079], [1.759, 5.263, 1.201], [1.96, 1.614, 3.169], [10.468, 2.868, 1.289], [8.414, 0.751, 10.676]], "O": [[6.359, 5.92, 5.611], [10.552, 9.275, 7.914], [7.778, 9.528, 11.927], [10.235, 4.417, 8.878], [5.253, 8.678, 10.865], [8.014, 3.697, 7.823], [12.041, 8.708, 0.223], [6.287, 11.291, 3.474], [2.942, 1.535, 10.95], [2.526, 4.048, 10.824], [6.801, 3.39, 1.421], [3.494, 2.852, 5.228], [0.791, 4.094, 3.444], [4.322, 6.265, 0.806], [2.03, 9.489, 3.974], [2.22, 1.125, 7.36], [8.28, 7.237, 3.178], [1.769, 10.229, 10.961], [1.017, 2.451, 0.73], [3.535, 11.66, 4.791], [4.134, 2.861, 2.444], [3.665, 5.403, 3.418], [0.701, 2.742, 8.906], [5.874, 1.717, 4.422], [9.309, 9.585, 4.285], [11.799, 8.638, 5.496], [0.756, 11.898, 4.683], [6.711, 11.783, 8.902], [10.503, 0.528, 6.121], [3.648, 9.096, 6.133], [9.241, 6.801, 8.106], [11.256, 6.588, 10.447], [10.388, 0.312, 0.618], [1.057, 7.345, 2.551], [11.916, 3.985, 11.163], [9.628, 7.34, 5.679], [6.769, 11.113, 6.092], [6.541, 5.736, 8.493], [4.059, 6.008, 7.299], [10.816, 10.785, 10.562], [8.675, 0.546, 3.969], [8.317, 5.554, 1.04], [11.259, 1.761, 3.603], [4.592, 2.895, 9.125], [7.876, 0.879, 1.123], [3.753, 11.937, 1.965], [10.139, 5.022, 2.973], [3.814, 10.856, 8.35], [9.625, 1.408, 8.521], [0.194, 0.912, 10.713], [5.479, 10.132, 1.139], [0.213, 5.627, 5.722], [5.706, 1.415, 11.632], [7.413, 9.182, 7.945], [7.692, 1.393, 6.448], [8.608, 3.249, 11.397], [2.625, 8.298, 8.753], [0.502, 2.805, 6.062], [4.979, 7.896, 3.187], [8.249, 5.807, 10.528], [11.498, 9.664, 2.672], [2.096, 7.334, 11.428]], "Te": [[11.857, 11.579, 11.899], [0.979, 8.556, 10.601], [6.241, 8.589, 0.327], [11.679, 4.114, 4.848], [10.896, 7.641, 7.109], [5.115, 6.187, 2.495], [7.87, 10.945, 7.692], [1.018, 9.067, 1.901], [4.184, 2.964, 10.925], [1.854, 2.933, 7.422], [4.848, 3.386, 4.081], [4.532, 10.633, 3.011], [9.205, 2.398, 7.023], [6.184, 1.568, 1.409], [5.596, 4.981, 7.023], [11.852, 5.058, 9.588], [10.525, 8.197, 4.066], [7.374, 4.543, 11.787], [8.327, 5.399, 3.004], [10.844, 0.102, 4.35], [2.066, 10.64, 5.44], [4.153, 9.073, 7.96]], "Ti": [[8.492, 5.325, 8.75], [1.174, 2.531, 11.09], [7.142, 0.437, 4.795]]}}, "run_times": ["melt and quench on the learned potential PET-MAD-S 1.6 (with VASP's single points, to correct its pressure), 6 runs (99 to 102 atoms): 8,649 to 14,675 s each on 4 vCPUs (AMD EPYC).", "r²SCAN+rVV10 relaxation in VASP, 6 runs (99 to 102 atoms): 919 to 5,905 s each on 16 vCPUs (AMD EPYC).", "r²SCAN response to a field in VASP, 4 runs (99 to 102 atoms): 1,152 to 5,127 s each on 16 vCPUs (AMD EPYC, Intel Xeon).", "r²SCAN+rVV10 force constants in VASP, 4 runs (99 to 102 atoms): 709 to 1,242 s each on 16 vCPUs (AMD EPYC).", "r²SCAN+rVV10 elastic constants in VASP, 6 runs (99 to 102 atoms): 1,298 to 2,225 s each on 16 vCPUs (AMD EPYC).", "HSE06 levels in VASP, 4 runs (99 to 102 atoms): 266 to 630 s each on 16 vCPUs (AMD EPYC).", "r²SCAN optical spectrum in VASP, 4 runs (99 to 102 atoms): 615 to 1,437 s each on 16 vCPUs (AMD EPYC, Intel Xeon)."]}